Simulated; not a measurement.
{"formula": "MoFe2Pt", "space_group": "I-4m2", "property": "relaxed structure and formation energy", "method": {"name": "r²SCAN", "program": "dft", "known_error": "On magnetic metals in our tests, it missed measured formation enthalpies by 0.08 eV per atom and volumes by 2% on average. Its competing phases and elements may have used any of our builds. Put on one zero, their energies agreed within 0.13 meV per atom in nine of ten, but about one magnetic run in fifty ended in another state."}, "notes": ["A learned potential took the relaxation's first steps, and DFT finished it. No distortion of lower symmetry was looked for, except any that an order of spins or orbitals brings, so the crystal may be unstable against one.", "The values with spin–orbit coupling rest on a further run, with no atom moved and the spins started along c. All the others leave it out.", "The hull is built from a list of measured and predicted phases of these elements, in the same method. Most of those were relaxed by a learned potential and then loosely by DFT, which in a few left the potential's cell as it was.", "In our tests the cohesive energies of 22 transition metals missed by 0.4 eV per atom on average, and a compound carries its elements' errors in proportion.", "The states at the Fermi level are averaged over about 0.1 eV.", "A label such as Fe1 counts that element's sites, in the structure's order.", "The formation energy is relative to bcc Mo, ferromagnetic bcc Fe and fcc Pt.", "Our list of phases has no other structure of this formula, so none was compared.", "r²SCAN puts the magnetic metals Cr, Fe and Co too low in energy beside many of their compounds, so one that has been made can seem unstable, most of all where that element is among its competing phases. In our tests, the formation energies of CoSb, Co₂P, Zr₂Co, HfCo₂, FeGe, FeSi and Cr₃Si lay about 0.1 to 0.2 eV per atom above measured ones, but those of Pt's alloys with Cr or Fe (CrPt₃, FePt, FePt₃ and Fe₃Pt) lay about as far below.", "r²SCAN can give a metal moments that are too large, or that the real one lacks, and can choose the wrong order."], "structure": {"cell": {"a": 3.734, "c": 7.794}, "sites": [["Mo", "2a", 0, 0, 0], ["Fe", "2b", 0, 0, 0.5], ["Fe", "2c", 0, 0.5, 0.25], ["Pt", "2d", 0, 0.5, 0.75]], "relaxed_in": "r²SCAN", "before_relaxation": {"source": "a calculated one from the Alexandria database", "space_group": "I-4m2", "cell": {"a": 3.747, "c": 7.698}, "sites": [["Mo", "2a", 0, 0, 0], ["Fe", "2b", 0, 0, 0.5], ["Fe", "2c", 0, 0.5, 0.25], ["Pt", "2d", 0, 0.5, 0.75]]}}, "values": {"formation_energy_eV_per_atom": -0.046, "energy_above_hull_meV_per_atom": 154, "cohesive_energy_eV_per_atom": 5.21, "band_gap_eV": 0.0, "states_at_fermi_level_per_eV_per_atom": 0.66, "unenhanced_sommerfeld_coefficient_mJ_per_K2_per_mol_of_atoms": 1.54, "density_g_per_cm3": 12.3, "volume_Å3_per_atom": 13.59, "magnetic_order": "ferrimagnetic", "kind_of_order_is_decided_in_this_method": true, "net_moment_μB_per_formula_unit": 3.89, "formation_energy_with_spin_orbit_eV_per_atom": -0.047, "band_gap_with_spin_orbit_eV": 0.0, "states_at_fermi_level_with_spin_orbit_per_eV_per_atom": 0.68, "dimensions_of_bonding": 3, "is_polar": false, "nearest_neighbours_Å": {"Fe–Pt": 2.64, "Mo–Fe": 2.64}, "neighbours": {"Mo": "8 Fe (4 at 2.64 and 4 at 2.70 Å) and 4 Pt at 2.70 Å [cuboctahedron]", "Fe1": "4 Mo at 2.64 Å, 4 Fe at 2.70 Å and 4 Pt at 2.70 Å [cuboctahedron]", "Fe2": "4 Pt at 2.64 Å, 4 Mo at 2.70 Å and 4 Fe at 2.70 Å [cuboctahedron]", "Pt": "8 Fe (4 at 2.64 and 4 at 2.70 Å) and 4 Mo at 2.70 Å [cuboctahedron]"}, "shortest_distances_of_other_pairs_Å": {"Mo–Mo": 3.73, "Pt–Pt": 3.73}, "lowest_mixture_of_other_formulas": [{"formula": "Fe5Pt", "space_group": "Cmmm", "share_of_atoms": 0.6, "formation_energy_eV_per_atom": -0.16, "structure_is_from": "Alexandria"}, {"formula": "MoPt", "space_group": "Pmma", "share_of_atoms": 0.3, "formation_energy_eV_per_atom": -0.348, "structure_is_from": "the Materials Project"}, {"formula": "Mo", "share_of_atoms": 0.1}], "energy_above_that_mixture_meV_per_atom": 154}, "run_times": {"relaxation_and_ground_state": ["The learned potential PET-OMat, first guess at the structure, which DFT may not use (4 atoms): 8 s on 4 vCPUs (AMD EPYC).", "r²SCAN single point, 2 runs (4 atoms, spin-polarised): 14 s (200 k-points) and 32 s (864 k-points, light settings) on 4 vCPUs.", "r²SCAN relaxation (4 atoms, 800 k-points, spin-polarised, 5 steps): 26 s on 4 vCPUs (AMD EPYC).", "r²SCAN relaxation, 7 runs (spin-polarised): from 15 s (4 atoms, 3,888 k-points, 5 steps) to 2.0 min (8 atoms, 432 k-points, 9 steps) on 16 vCPUs, summing to 5.1 min.", "r²SCAN single point, 7 runs: from 7 s (4 atoms, 864 k-points, light settings) to 57 s (8 atoms, 432 k-points, spin-polarised, light settings) on 4 vCPUs, summing to 2.4 min.", "r²SCAN single point, 8 runs (spin-polarised): from 8 s (8 atoms, 512 k-points, light settings) to 54 s (16 atoms, 216 k-points, light settings) on 16 vCPUs (AMD EPYC), summing to 3.0 min.", "r²SCAN single point with band energies (4 atoms, 4,000 k-points, bands at 336 k-points, spin-polarised): 15 s on 16 vCPUs (AMD EPYC).", "r²SCAN single point with density of states (4 atoms, 15×15×15 k-mesh, spin-polarised): 12 s on 16 vCPUs (AMD EPYC).", "r²SCAN+SOC single point with density of states (4 atoms, 15×15×15 k-mesh): 36 s on 16 vCPUs (AMD EPYC).", "Together these used 2.7 vCPU-hours."]}}